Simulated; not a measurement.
{"property": "binding energies and charge levels of a defect pair", "host": "zinc-blende GaAs", "formula": "GaAs", "space_group": "F-43m", "defect": "As on a site of Ga next to Te on a site of As", "symbol": "As_Ga–Te_As", "method": "The defects' values and the gaps are calculated by DFT, and not measured. The main ones are the hybrid HSE06's, with r²SCAN's beside them where those were obtained. The program is the DFT code, a plane-wave PAW code, at 420 eV, with one mean-value k-point in each supercell. In every functional the cell is held at r²SCAN's lattice, and the host's sites and the distances between them are r²SCAN's. At each charge r²SCAN relaxed many starts in the small cell (sites, bonds made or broken, spins and random moves), and the best of those in the main cell. HSE06 then relaxed the best few at the charges that might be stable, with further starts where a carrier might settle on one atom. In the main cell the lowest states' energies add r²SCAN's change from that k-point to a 2×2×2 mesh. Charged cells have Kumagai and Oba's correction (Phys. Rev. B 89, 195205), by our own code, with the static permittivity. Band edges are the perfect crystal's in the same functional, a hybrid's from a coarse mesh plus r²SCAN's change to a fine one, and they aren't shifted to the measured gap. As a check of the size, r²SCAN's lowest structures were relaxed again in the large cell. There is no spin–orbit coupling, dispersion term or vibrational energy. Each run's spin is collinear and fixed. Open shells with no net spin were tried only on dangling bonds in a covalent crystal, or where some moments had turned over by themselves. Holes on separate anions were mostly tried only with parallel spins, so their net spin is undecided.", "known_error": "Against 60 measured levels of pairs, most of them in Si and none a deep one in an oxide, this method's HSE06 missed by 0.09 eV on average and by at most 0.42, so close levels or spins may be in the wrong order, and 14 of the 60 came out metastable or at or beyond a band's edge. Against 18 measured binding energies HSE06 missed by 0.21 eV on average and by at most 0.74, nearly always binding too strongly. Other functionals' values weren't checked against measurements. Levels in wide-gap oxides and nitrides are probably less sure, since they move with the share of exact exchange. The large cell moved about 95% of r²SCAN's levels and bindings by 0.09 eV or less, though it tends to move a layered host's further. Searching 61 defects again, with three times the random moves, found a lower state in HSE06 for 5 of them, by 0.2 to 0.5 eV, and at 7 of 183 stable charges.", "definitions": "The two parts are nearest neighbours of their kinds of site, and an interstitial lies beside its partner or on an atom beside it. A binding energy is the separate parts' energy less the pair's, so it's positive where they attract. At a fixed charge the parts share it in the cheapest way that their counted states allow, which may leave a hole (h⁺) or an electron (e⁻) to the crystal. At a given Fermi level each has its own stable charge, and electrons come and go at that level. A neutral defect is the lowest of its neutral state and its charged ones with their carriers given to the crystal, at the band's edge or self-trapped. Each charge has the lowest sites, shape and spin that were found for it, so a level may join states on unlike sites. Levels are thermodynamic. Stable charges, structures and unlabelled values are HSE06's. A level at or just beyond an edge is of a localised state, and may lie inside the real gap, above all where HSE06's is too narrow. Another functional's values are for the same charges, from its own valence band, and may lie outside its own gap. They're left out where no such state was obtained in it, or its lowest isn't counted. A state isn't counted if a carrier has over 30% of its weight spread on the far half of the atoms, so shallow, hydrogen-like levels are missing, and such a donor or acceptor shows as charged across the gap. Nor is one in which the host breaks down at an extreme charge, by joining its anions with more holes than the parts bring or by further atoms leaving their sites, though most that have a milder charge's shape do count, as do most pairs with v_O at +2. Such states weren't searched in full. A state's energy is its cell's less the perfect cell's, with its electrons exchanged at the valence band's top and no reservoir for its atoms. Its nearest atoms are in Å from its middle. An atom's moment is the spin in its share of the cell, which can be a neighbour's dangling bond's. A small v is a vacancy.", "notes_with_values_in_HSE06_unless_they_name_another_method": [], "band_gap_eV": {"HSE06": 1.35, "r2SCAN": 0.96}, "binding_energies": {"at_fixed_charge": [{"reaction": "As_Ga(0) + Te_As(+1) → As_Ga–Te_As(+1)", "binding_eV": {"HSE06": 0.48, "r2SCAN": 0.38, "r2SCAN_in_the_large_cell": 0.39}}, {"reaction": "As_Ga(0) + Te_As(+1) + e⁻ → As_Ga–Te_As(0)", "binding_eV": {"HSE06": 0.49}}], "by_fermi_level_in_HSE06": [{"fermi_level": "the valence band's top", "reaction": "As_Ga(+2) + Te_As(+1) + 2 e⁻ → As_Ga–Te_As(+1)", "binding_eV": {"HSE06": -0.86}}, {"fermi_level": "mid-gap", "reaction": "As_Ga(+1) + Te_As(+1) + e⁻ → As_Ga–Te_As(+1)", "binding_eV": {"HSE06": 0.3}}, {"fermi_level": "the conduction band's bottom", "reaction": "As_Ga(0) + Te_As(+1) + e⁻ → As_Ga–Te_As(0)", "binding_eV": {"HSE06": 0.49}}], "between_neutral_defects_in_HSE06": {"binding_eV": {"HSE06": 0.49}, "with_their_carriers_in_the_crystal": ["Te_As(+1)"]}}, "stable_charges_in_HSE06": [1, 0], "charge_transition_levels": [{"transition": "(+1/0)", "above_valence_band_eV": {"HSE06": 1.34, "r2SCAN": 1.04, "r2SCAN_in_the_large_cell": 1.06}, "below_conduction_band_in_HSE06_eV": 0.01}], "levels_at_or_just_beyond_an_edge_in_HSE06": [{"transition": "(+2/+1)", "above_valence_band_eV": {"HSE06": 0.01, "r2SCAN": -0.13, "r2SCAN_in_the_large_cell": -0.12}, "below_conduction_band_in_HSE06_eV": 1.34}], "parts_alone": {"As_Ga": {"stable_charges_in_HSE06": [2, 1, 0], "charge_transition_levels": [{"transition": "(+2/+1)", "above_valence_band_eV": {"HSE06": 0.49, "r2SCAN": 0.2, "r2SCAN_in_the_large_cell": 0.22}, "below_conduction_band_in_HSE06_eV": 0.86}, {"transition": "(+1/0)", "above_valence_band_eV": {"HSE06": 0.85, "r2SCAN": 0.6, "r2SCAN_in_the_large_cell": 0.61}, "below_conduction_band_in_HSE06_eV": 0.49}]}, "Te_As": {"stable_charges_in_HSE06": [1], "charge_transition_levels": []}}, "states": [{"method": "HSE06, with r²SCAN's change to the finer mesh in its energy", "charge": 3, "stable_for_fermi_levels_eV": null, "net_spin_μB": 0, "structure": "One As lies on a 4-fold site of Ga, with 3 As at 2.46 Å and 1 Te at 2.65 Å. One Te lies on a 4-fold site of As, with 1 As at 2.65 Å and 3 Ga at 2.75 Å. Those two atoms are 2.65 Å apart.", "energy_eV": {"HSE06": -3198.967}, "of_which_Kumagai_Oba_correction_eV": 0.897}, {"method": "HSE06, with r²SCAN's change to the finer mesh in its energy", "charge": 2, "stable_for_fermi_levels_eV": null, "net_spin_μB": 1, "structure": "One As lies on a 4-fold site of Ga, with 3 As at 2.48 Å and 1 Te at 2.84 Å. One Te lies on a 4-fold site of As, with 3 Ga at 2.67 Å and 1 As at 2.84 Å. Those two atoms are 2.84 Å apart. Its largest moments, in μB, are 0.30 on Te, 0.16 on As, 0.10 on As and 0.10 on As.", "energy_eV": {"HSE06": -3199.032}, "of_which_Kumagai_Oba_correction_eV": 0.425}, {"method": "HSE06, with r²SCAN's change to the finer mesh in its energy", "charge": 1, "stable_for_fermi_levels_eV": [0.01, 1.34], "net_spin_μB": 0, "structure": "One Te lies on a 4-fold site of As, with 3 Ga at 2.63 to 2.64 Å. One As lies between the sites, with 3 As at 2.45 Å and 3 Ga at 3.08 Å. A 4-fold site of Ga is empty, 2.26 Å from the Te and 1.40 Å from the As. Those two atoms are 3.66 Å apart.", "energy_eV": {"HSE06": -3199.023}, "of_which_Kumagai_Oba_correction_eV": 0.12, "nearest_atoms": ["Te -1.14 1.14 -1.14", "As 0.97 -0.97 0.97", "As 1.64 -1.64 -1.29", "As -1.29 -1.64 1.64", "As 1.64 1.29 1.64", "Ga -2.74 -0.20 -2.74", "Ga 0.20 2.74 -2.74", "Ga -2.75 2.75 0.20", "Ga 3.07 -0.15 3.07", "Ga 0.15 -3.07 3.07", "Ga 3.07 -3.07 0.15"], "next_state_found": {"method": "HSE06, with r²SCAN's change to the finer mesh in its energy", "higher_by_eV": {"HSE06": 0.25}, "net_spin_μB": 0, "structure": "One As lies on a 4-fold site of Ga, with 3 As at 2.49 to 2.50 Å and 1 Te at 3.02 Å. One Te lies 0.50 Å from a 4-fold site of As, with 3 Ga at 2.60 to 2.61 Å and 1 As at 3.02 Å. Those two atoms are 3.02 Å apart."}}, {"method": "HSE06, with r²SCAN's change to the finer mesh in its energy", "charge": 0, "stable_for_fermi_levels_eV": [1.34, 1.35], "net_spin_μB": 1, "structure": "One Te lies on a 4-fold site of As, with 3 Ga at 2.63 Å. One As lies between the sites, with 3 As at 2.51 Å and 3 Ga at 3.18 Å. A 4-fold site of Ga is empty, 2.26 Å from the Te and 1.17 Å from the As. Those two atoms are 3.43 Å apart. Its largest moments, in μB, are 0.33 on As, 0.11 on As, 0.11 on As and 0.11 on As.", "energy_eV": {"HSE06": -3197.685}, "of_which_Kumagai_Oba_correction_eV": 0, "nearest_atoms": ["Te -1.10 1.09 -1.10", "As 0.88 -0.88 0.88", "As -1.33 -1.72 1.72", "As 1.72 1.33 1.72", "As 1.72 -1.72 -1.33", "Ga -2.69 -0.25 -2.69", "Ga 0.25 2.69 -2.69", "Ga -2.69 2.69 0.25", "Ga 3.08 -0.19 3.08", "Ga 0.19 -3.08 3.08", "Ga 3.08 -3.08 0.19"], "next_state_found": {"method": "HSE06", "higher_by_eV": {"HSE06": 0.39}, "net_spin_μB": 1, "structure": "One As lies 0.50 Å from a 4-fold site of Ga, with 3 As at 2.54 to 2.55 Å and 1 Te at 3.05 Å. One Te lies on a 4-fold site of As, with 3 Ga at 2.61 to 2.62 Å and 1 As at 3.05 Å. Those two atoms are 3.05 Å apart. Its largest moments, in μB, are 0.48 on As and 0.10 on Te."}}, {"method": "HSE06, with r²SCAN's change to the finer mesh in its energy", "charge": -1, "stable_for_fermi_levels_eV": null, "net_spin_μB": 0, "structure": "One As lies 0.99 Å from a 4-fold site of Ga, with 3 As at 2.54 Å and 3 Ga at 3.25 Å. One Te lies on a 4-fold site of As, with 3 Ga at 2.62 Å and 1 As at 3.28 Å. Those two atoms are 3.28 Å apart.", "energy_eV": {"HSE06": -3196.027}, "of_which_Kumagai_Oba_correction_eV": 0.045}], "search": {"charges_tried": [-1, 0, 1, 2, 3, 4, 5], "r2SCAN_relaxations_in_the_small_cell": 296, "r2SCAN_relaxations_in_the_main_cell": 31, "HSE06_relaxations": 15}, "host_crystal": {"lattice": "relaxed in r²SCAN", "primitive_cell_Å": ["2.8335 -2.8335 0.0000", "-2.8335 0.0000 -2.8333", "2.8335 2.8335 0.0000"], "atoms_Å": ["Ga 0.0000 0.0000 0.0000", "As 1.4167 -1.4167 -1.4167"], "static_permittivity_in_r2SCAN_xx_yy_zz": [13.6, 13.6, 13.6], "supercells": {"small": {"atoms": 64, "nearest_image_Å": 11.3}, "main": {"atoms": 216, "nearest_image_Å": 17.0, "matrix": [[3, 6, 3], [3, 0, 3], [3, 0, -3]], "k_point": [0.23, -0.23, -0.25]}, "large": {"atoms": 440, "nearest_image_Å": 23.7}}}, "run_times": ["search of many r²SCAN relaxations, four at a time, in the small cell, 11 runs (64 atoms): 628 to 2,074 s each on 16 vCPUs (AMD EPYC).", "r²SCAN relaxation, in the main cell: 72 s on 32 vCPUs (AMD EPYC).", "r²SCAN relaxation, in the main cell, 32 runs: 7 to 39 s each on one H100.", "HSE06 band edges, in the primitive cell (2 atoms): 15 s on 32 vCPUs (AMD EPYC).", "r²SCAN band edges, in the primitive cell, 2 runs (2 atoms): 6 to 25 s each on 32 vCPUs (AMD EPYC).", "HSE06 relaxation, in the main cell, 16 runs: 16 to 67 s each on one H100.", "r²SCAN single point, in the main cell on 2×2×2 k-points: 273 s on 32 vCPUs (AMD EPYC).", "r²SCAN single point, in the main cell on 2×2×2 k-points, 18 runs: 12 to 23 s each on one H100.", "r²SCAN single point, in the main cell, 8 runs: 5 to 9 s each on one H100.", "r²SCAN relaxation, in the large cell, 5 runs: 14 to 40 s each on one H100."]}